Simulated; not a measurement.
{"formula": "ZnCrTeO6", "space_group": "P-31c", "property": "magnetocrystalline anisotropy and orbital moments", "method": {"name": "r²SCAN with spin–orbit coupling, in the projected form, by second variation", "program": "dft", "known_error": "Our tests hardly cover such a crystal, and so don't give its error. r²SCAN has no unique form for spins that can tilt. On 60 random magnets with small cells, in the DFT code but with older PAW data and coarser k-meshes, the spin–orbit part in its multicollinear form, which we trust less, differed from the projected form's by a median of 21%, and had the other sign for 6. In the projected form, second variation came within 10% of self-consistent runs for 56 of the 58 of those that had both."}, "notes": ["The anisotropy is for 0 K, and includes the dipolar energy. We haven't tested the orbital moments against measurements.", "The remaining notes are on the crystal's structure and ground state.", "r²SCAN can choose the wrong magnetic order, or give one to a crystal that really has none."], "caution": "Some of these results are doubtful; see the notes after them.", "structure": {"cell": {"a": 5.012, "c": 8.952}, "sites": [["Zn", "2b", 0, 0, 0], ["Cr", "2c", "1/3", "2/3", 0.25], ["Te", "2d", "2/3", "1/3", 0.25], ["O", "12i", 0.0026, 0.3572, 0.134]], "relaxed_in": "r²SCAN", "starting_structure": "a calculated one from the Alexandria database"}, "values": {"anisotropy_constant_MJ_per_m3": 0.061, "anisotropy_energy_meV_per_magnetic_atom": 0.037, "easy_axis": "[210]", "hard_axis": "[0 1 −0.41]", "direction_is_clear_of_the_known_error": false, "spin_magnetisation_T": 0.24, "orbital_moments_μB": {"spins along [210]": {"Cr": -0.035}, "spins along [043]": {"Cr": -0.031}}}, "ground_state": {"method": "r²SCAN", "program": "dft", "energy_above_hull_meV_per_atom": 62, "magnetic_order": "ferromagnetic"}, "notes_on_the_results": {"notes": ["These values may be far off, even in sign, since it is an insulator whose Cr has 2 of one spin's d orbitals, and none of the other's, over 80% full.", "Spin–orbit coupling is added to the collinear state by second variation. In r²SCAN the spin moments within atomic spheres are Cr 1.66; O 0.03, 0.00 and −0.07 μB. Without spin–orbit coupling, and on a rough k-mesh, the gap is about 0.5 eV.", "The easiest direction comes out as [210]. Spins along [043] cost 0.0369 meV per magnetic atom more, and along [0 1 −0.41], the hardest, 0.2196. The barrier between the first two is K = 0.061 MJ/m³. K is less than semilocal functionals usually miss by in an insulator, so which direction is easier isn't settled. The order has less symmetry than the crystal, and these directions are for one of its domains.", "In meV per magnetic atom, the energy along [043] less that along [210] is made of +0.0358 from spin–orbit coupling in second variation and +0.0011 from the dipolar fields between the atoms (without a sample's shape). Half the change in each element's spin–orbit energy is Zn +0.0009, Cr +0.0268, Te +0.0043, O +0.0039. That splits what two elements cause together equally between them, and would add up to the first part if second order were exact.", "Orbital moments are means over a site's atoms, projected on orthogonalised (Löwdin) atomic orbitals, in second variation, and positive where parallel to the atom's spin.", "The anisotropy field 2|K|/M would be 0.64 T and the hardness 1.15, but no field, magnetic hardness or energy product is given as a value, since K's sign isn't settled.", "The dipolar part is summed over the spin density of the run without spin–orbit coupling. It leaves out each atom's field on itself, taking an atom to be all the points that lie nearest to it. With touching spheres as the atoms, it would be +0.0010 meV per magnetic atom, in place of +0.0011.", "In its projected form, r²SCAN sees the spin density only along the direction that is being tested, so a tilt of the spins away from that direction has no exchange field.", "The finest k-mesh has 600 points, with a smearing of 0.05 eV. The directions are compared by their free energies at that smearing. The PAW data and the cutoff, of 594 eV, are the defaults of the DFT code.", "The remaining notes are on the crystal's structure and ground state.", "A distortion to a lower symmetry strains the crystal by up to 1.3% and shifts atoms by up to 0.08 Å, which is averaged out in the structure that is given.", "Without a U, the gap in r²SCAN of a compound with moments on an open d shell can be several times too narrow."]}, "run_times": {"this_property": ["r²SCAN single point (18 atoms, 75 k-points, spin-polarised): 36 s on 4 vCPUs (Intel Xeon).", "NumPy and SciPy, dipolar sum over the spin density: 15 s on 4 vCPUs (Intel Xeon).", "r²SCAN single point with force-theorem magnetic anisotropy, continued from the converged state (18 atoms, 75 k-points, 600-point k-mesh for the non-self-consistent bands, spin-polarised): 4.2 min on 4 vCPUs (Intel Xeon).", "Together these used 20 vCPU-minutes."]}}